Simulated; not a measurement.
{"formula": "Cs5GeAs3", "space_group": "Pnma", "property": "effective masses", "method": {"name": "r²SCAN+rVV10 without spin–orbit coupling or phonons, as the bare bands' conductivity masses, averaged over each edge's carriers at 300 K", "program": "The DFT code and BoltzTraP2 26.3.1", "known_error": "We have no test on bands as narrow as its holes', whose masses depend strongly on the functional, and whose real carriers often hop as small polarons, while in our tests the electrons' masses of 12 semiconductors were 8% off HSE06's."}, "notes": ["A carrier's mass is the harmonic mean over directions.", "The distance to the next band is the least at one k-point, among the states within 0.1 eV of the edge.", "Coordinates of k are in the reciprocal axes of the conventional cell."], "caution": "The crystal's structure or ground state is in some doubt; see the notes after the results.", "values": {"electron_mass_mₑ": 1.6, "electron_masses_by_direction_mₑ": {"along b": 1.1, "along a": 1.4, "along c": 4.0}, "electron_density_of_states_mass_mₑ": 2.2, "effective_density_of_conduction_states_at_300_K_per_cm3": 8.1e+19, "conduction_bottom_at": "near k = (0, 0.45, 0)", "distance_to_the_next_conduction_band_eV": 0.0, "hole_mass_mₑ": 3.4, "hole_masses_by_direction_mₑ": {"along b": 1.7, "along a": 6.8, "along c": 7.1}, "hole_density_of_states_mass_mₑ": 3.9, "effective_density_of_valence_states_at_300_K_per_cm3": 1.9e+20, "valence_top_at": "near k = (0, 0, 0.33)", "distance_to_the_next_valence_band_eV": 0.0}, "structure": {"cell": {"a": 14.494, "b": 6.025, "c": 15.837}, "sites": [["Cs", "4c", 0.0504, 0.25, 0.1587], ["Cs", "4c", 0.0644, 0.25, 0.4536], ["Cs", "4c", 0.1233, 0.25, 0.6876], ["Cs", "4c", 0.2786, 0.25, 0.2971], ["Cs", "4c", 0.3554, 0.25, 0.5503], ["Ge", "4c", 0.2614, 0.25, 0.9332], ["As", "4c", 0.0999, 0.25, 0.9135], ["As", "4c", 0.3098, 0.25, 0.0752], ["As", "4c", 0.369, 0.25, 0.8198]], "relaxed_in": "r²SCAN+rVV10", "starting_structure": "a measured one from the Crystallography Open Database"}, "ground_state": {"method": "r²SCAN+rVV10", "program": "dft", "energy_above_hull_meV_per_atom": 0, "magnetic_order": "none"}, "notes_on_the_results": {"notes": ["The remaining notes are on the crystal's structure and ground state.", "At its size, the gap in r²SCAN+rVV10 is typically 20 to 40% too narrow, by our tests, and can be under half the real one."]}, "run_times": {"this_property": ["r²SCAN+rVV10 single point with band energies, 7 runs (36 atoms, 20 k-points): from 21 s (bands at 2 k-points) to 2.8 min (bands at 320 k-points) on 16 vCPUs (AMD EPYC), summing to 9.7 min.", "BoltzTraP2, band interpolation and Boltzmann transport (36 atoms, 13 bands, 384 irreducible k-points): 5 s on 4 vCPUs (Intel Xeon).", "Together these used 2.6 vCPU-hours."]}}